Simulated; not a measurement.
{"formula": "KPrSiSe4", "space_group": "P2_1", "property": "spontaneous polarisation and its reversal", "method": {"name": "r²SCAN+rVV10, by the Berry phase along a path from a relaxed non-polar structure, at 0 K", "program": "Our DFT code, with our own scripts for that structure, the path, the branch and the barrier", "known_error": "In our tests on 22 ferroelectric phases, the polarisation at 0 K was typically 28% from the one measured at finite temperature and usually too high, by half or more in all five with barriers under 5 meV per atom. At worst it was 6.6 times the measured one in SrBi₂Ta₂O₉ and 3.5 times in Sn₂P₂S₆, or 1.9 and 2.3 times other published values, which we took up only after seeing those misses. No measurement tests the barrier or the field."}, "notes": ["The polarisation is the change from the reference, a non-polar structure halfway to the reversed crystal, on the one branch that the Berry phase follows over 6 points of a path from there to the crystal, which are interpolated and not relaxed. It is the charge that this route carries, and one that moves other atoms, or turns whole molecules, can give another size or the opposite sign.", "The reference was relaxed with its symmetry held, and is given with its own axes, origin and order of sites.", "The shifts of the crystal's sites run from the reference to the crystal, and are measured from the mean of the Se atoms.", "The reference is the top of the path. Another route could be easier.", "The ideal field comes from the path's steepest slope of the energy against the polarisation, with the whole crystal turning over at once. Real crystals switch at far lower fields, by moving the walls between domains, if they don't break down first.", "Of six far references that were found, DFT was given only the two that a learned potential, PET-OMat, chose after relaxing each itself. No value here is the potential's.", "References were sought only in the crystal's primitive cell. An antipolar order that needs a larger cell wasn't tried, and could lie far lower, even below the crystal.", "The tests that give the known error had no compound of Pr.", "The remaining notes are on the crystal's structure and ground state.", "Pr is calculated as trivalent, with its 4f electrons held in the core, so their moment and levels are left out. Its PAW file is pslibrary's, regenerated with an added f projector that was set by agreement with VASP.", "The gap in r²SCAN+rVV10 is usually too narrow, but the 4f levels that are left out, above all Pr's and Tb's, can really lie inside a wide gap, and make the real one narrower still."], "caution": "Some of these results are doubtful; see the notes after them.", "values": {"spontaneous_polarisation_μC_per_cm2": 7.9, "switching_barrier_upper_bound_meV_per_atom": 4.1, "polar_well_depth_upper_bound_meV_per_atom": 4.1, "ideal_switching_field_upper_bound_MV_per_cm": 4.6, "its_components_along_the_axes_μC_per_cm2": {"b": 7.9}, "quanta_between_branches_μC_per_cm2": {"b": 28.0}, "shifts_along_the_polarisation_Å": {"K": 0.17, "Pr": 0.23, "Si": 0.02, "Se1": 0.01, "Se2": -0.26, "Se3": 0.14, "Se4": 0.11}, "reference_band_gap_eV": 2.22, "reference_energy_above_the_crystal_meV_per_atom": 4.1, "reference_structure": {"space_group": "P2_1/m", "cell": {"a": 6.775, "b": 6.89, "c": 8.897, "beta": 107.77}, "sites": [["K", "2e", 0.2338, 0.25, 0.4351], ["Pr", "2e", 0.2691, 0.25, 0.9466], ["Si", "2e", 0.7145, 0.25, 0.8127], ["Se", "2e", 0.903, 0.25, 0.0723], ["Se", "2e", 0.91, 0.25, 0.65], ["Se", "4f", 0.4934, 0.5059, 0.7696]]}}, "structure": {"cell": {"a": 6.778, "b": 6.969, "c": 8.874, "beta": 107.9}, "sites": [["K", "2a", 0.2337, 0, 0.4348], ["Pr", "2a", 0.2706, 0.009, 0.9478], ["Si", "2a", 0.2851, 0.4796, 0.1865], ["Se", "2a", 0.0895, 0.478, 0.3492], ["Se", "2a", 0.093, 0.4382, 0.9287], ["Se", "2a", 0.4751, 0.7402, 0.7631], ["Se", "2a", 0.4856, 0.7476, 0.2229]], "relaxed_in": "r²SCAN+rVV10", "starting_structure": "a calculated one from the Materials Project"}, "ground_state": {"method": "r²SCAN+rVV10", "program": "our DFT code", "energy_above_hull_meV_per_atom": 0, "magnetic_order_without_4f_moments": "none"}, "notes_on_the_results": {"notes": ["The path has a gap at every point that was calculated.", "The search went on to far references, which take a large shear, or a shift of over 1.2 Å for some atom or 0.56 Å as a root mean square. Their paths' values are printed only for comparison, since a real crystal may well not switch by so long a route.", "A far one, in space group P-42_1m, lies 397 meV per atom above the crystal. Its unrelaxed path's barrier is 397 meV per atom, and it carries 63.9 μC/cm².", "A far one, in space group P2_1/c, lies 422 meV per atom above the crystal. Its unrelaxed path's barrier is 603 meV per atom, and it carries 48.0 μC/cm²."]}, "run_times": {"this_property": ["Our DFT code, r²SCAN+rVV10 relaxation, 6 runs (14 atoms): from 9 s (24 k-points, 2 steps) to 23 s (24 k-points, 14 steps) on 16 vCPUs (AMD EPYC), summing to 98 s.", "Our DFT code, r²SCAN+rVV10 single point, 2 runs (14 atoms): 10 s (96 k-points) and 11 s (120 k-points) on 16 vCPUs (AMD EPYC).", "Our DFT code, r²SCAN+rVV10 single point with band energies, 9 runs (14 atoms): from 8 s (24 k-points, bands at 20 k-points) to 19 s (36 k-points, bands at 55 k-points) on 16 vCPUs (AMD EPYC), summing to 2.1 min.", "Our DFT code, r²SCAN+rVV10 single point with Berry-phase polarisation, 25 runs (14 atoms, 100 k-points): 10 to 22 s each on 16 vCPUs, summing to 6.0 min.", "Our DFT code, r²SCAN+rVV10 single point with Berry-phase polarisation (14 atoms, 100 k-points): 31 s on 4 vCPUs (AMD EPYC).", "The learned potential PET-OMat, screening of polarisation-switching paths (14 atoms, 6 paths): 37 s on 4 vCPUs (AMD EPYC).", "Together these used 2.8 vCPU-hours."]}}